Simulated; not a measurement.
{"formula": "Mn3O2F4", "space_group": "P2_1/c", "property": "Bader charges", "method": {"name": "r²SCAN+U (U = 1.7 eV on Mn), with Bader's analysis of the density", "program": "our DFT code", "known_error": "In our tests on over 100 crystals, our DFT code's and VASP's mean charges of an element differed by 0.01 e in the median, and by about 0.3 e at most, in perchlorates, where our DFT code's match a calculation with all the electrons."}, "notes": ["Sites are numbered by element in the order of the structure's list, and are given only where an element's atoms differ by 0.05 e or more.", "A Bader charge is not an oxidation state: in a salt it's usually smaller, and in an alloy it also counts how the atoms share the space.", "Our own script averages the atoms' charges, and gives any maximum of the density on a bond between two like atoms of a non-metal or metalloid to those atoms.", "Electrons between the atoms, as in an electride, count as an atom's unless the density has a maximum there.", "The remaining notes are on the crystal's structure and ground state.", "r²SCAN+U can choose the wrong magnetic order, or give one to a crystal that really has none."], "caution": "The crystal's structure or ground state is in some doubt; see the notes after the results.", "values": {"mean_charges_e": {"Mn": 1.83, "O": -1.17, "F": -0.79}, "charges_of_unlike_sites_e": {"Mn1": 1.74, "Mn2": 1.88}, "mean_basin_volumes_Å3": {"Mn": 8.7, "O": 13.7, "F": 12.6}}, "structure": {"cell": {"a": 4.712, "b": 4.585, "c": 10.596, "beta": 114.76}, "sites": [["Mn", "2a", 0, 0, 0], ["Mn", "4e", 0.3606, 0.0216, 0.3248], ["O", "4e", 0.361, 0.6737, 0.6677], ["F", "4e", 0.0546, 0.7353, 0.3359], ["F", "4e", 0.3066, 0.1979, 0.486]], "relaxed_in": "r²SCAN+U (U = 1.7 eV on Mn)", "starting_structure": "a calculated one from the Materials Project"}, "ground_state": {"method": "r²SCAN+U", "program": "our DFT code", "energy_above_hull_meV_per_atom": 34, "magnetic_order": "ferromagnetic", "kind_of_order_is_decided_in_this_method": false}, "notes_on_the_results": {"notes": ["The remaining notes are on the crystal's structure and ground state.", "The crystal's relaxation began in space group P-1 with 18 atoms in the primitive cell, and ended within 0.03 Å of the higher symmetry of space group P2_1/c.", "The crystal comes out as a metal with its U, which suits insulators: a U favours moments, and an order of charges or orbitals that would open a gap can be missed."]}, "run_times": {"this_property": ["Our DFT code, r²SCAN+U single point with Bader charges (18 atoms, 448 k-points, spin-polarised): 66 s on 16 vCPUs (AMD EPYC)."]}}